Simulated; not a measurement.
{"formula": "YbCN3H3", "space_group": "P6_3/m", "property": "electric field gradients and quadrupole couplings", "method": {"name": "r²SCAN", "program": "dft", "known_error": "In our tests on 74 crystals, 83 quadrupole couplings of various elements lay typically 10% from the measured ones, and within 25% four times in five, though small ones can be far off."}, "notes": ["The gradients are for atoms at rest. Vzz is the tensor's principal value of largest size. A coupling is the size of eQVzz/h, for the isotope's tabulated quadrupole moment Q (Stone, IAEA, INDC(NDS)-0833, 2021).", "Spin–orbit coupling is left out, which can move the gradients at and beside Yb. In our tests it moved some heavy elements' by next to nothing, and Bi's in Bi₂Se₃ by over half.", "Our tests had no ²H, and no ¹⁴N in a molecule. Where water or a CH₃, NH₃ or NH₄ group turns, a measured coupling is an average, and can be far smaller.", "The remaining notes are on the crystal's structure and ground state.", "r²SCAN binds trivalent Yb too weakly, by about 0.6 eV for each Yb atom beyond its usual error, and divalent YbCl₂ by 0.4, in our tests against measurement."], "caution": "Some of these results are doubtful; see the notes after them.", "values": {"sites": {"Yb": {"Vzz_1e21_V_per_m2": null}, "C": {"Vzz_1e21_V_per_m2": 3.35, "asymmetry": 0.0}, "N": {"Vzz_1e21_V_per_m2": 6.3, "asymmetry": 0.37, "Vzz_axis": "at right angles to c", "isotope": "14N", "quadrupole_coupling_size_MHz": 3.12, "highest_NQR_line_MHz": 2.62}, "H": {"Vzz_1e21_V_per_m2": 3.7, "asymmetry": 0.12, "isotope": "2H", "quadrupole_coupling_size_MHz": 0.256, "highest_NQR_line_MHz": 0.2}}}, "structure": {"cell": {"a": 5.31, "c": 6.602}, "sites": [["Yb", "2b", 0, 0, 0], ["C", "2c", "1/3", "2/3", 0.25], ["N", "6h", 0.1028, 0.3914, 0.25], ["H", "6h", 0.4895, 0.0793, 0.25]], "relaxed_in": "r²SCAN", "starting_structure": "a measured one from the Crystallography Open Database"}, "ground_state": {"method": "r²SCAN", "program": "dft", "energy_above_hull_meV_per_atom": 69, "magnetic_order": "none"}, "notes_on_the_results": {"notes": ["In 10²¹ V/m², Vzz comes out as −14.4 (asymmetry 0.00) at Yb. That isn't given as a value, since the f shell may be partly filled, and this calculation can't be relied on for which of its orbitals are filled.", "By Löwdin's projections, N's p orbital along the axis of Vzz holds 1.18 electrons, and the two across it 1.52 each on average. These counts move charge from anions to cations, so they compare only between sites with like neighbours, and to about 0.03 electron. In our tests such counts followed large changes of a gradient, but not always those of about 10%.", "At C and H, a coarser mesh of k-points may change the gradient by up to a quarter, or by 0.04 × 10²¹ V/m² where it is small.", "The remaining notes are on the crystal's structure and ground state.", "r²SCAN puts ytterbium's filled 4f states too high, which often closes a gap. In that functional the crystal's electrons nearly fill whole bands, so the real one may well be a semiconductor.", "Spin–orbit coupling takes the ground state's density of states at the Fermi level from 0.22 to 1.00 per eV per atom. So large a change may come from a sharp peak, and is then unreliable."]}, "run_times": {"this_property": ["r²SCAN single point with electric field gradients, 2 runs (16 atoms): 10 s (800 k-points) and 13 s (1,440 k-points) on 16 vCPUs (AMD EPYC).", "r²SCAN single point (16 atoms, 800 k-points): 11 s on 16 vCPUs (AMD EPYC).", "Together these used 9.1 vCPU-minutes."]}}